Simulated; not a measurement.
{"formula": "Sb2Se3", "space_group": "Pnma", "property": "the electronic and static permittivities, Born charges and optical vibrations at Γ", "method": {"name": "the dielectric response, starting from the crystal as relaxed in revPBE+D3", "program": "our DFT code", "run_in": "revPBE+D3", "as_run": ["Our DFT code calculated the response to a field and the vibrations at Γ by perturbation theory in revPBE+D3, for the relaxed crystal. The k-mesh may be coarse for the vibrations. It wasn't refined further, since a small error in their forces would change the static permittivity by under 4%."], "by_quantity": ["birefringence: revPBE+D3, of the electrons alone, at long wavelengths; in size", "refractive index: revPBE+D3, of the electrons alone, at long wavelengths"], "in_general": "Perturbation theory gives the electronic permittivity and, except in most magnets, the Born charges. Where it can't take the ground state's functional, another stands in. Harmonic vibrations give the ions' part. Against measurements, r²SCAN's electronic permittivity was typically 5% off (HSE06's 2%), at worst 31% high or 66% low, and the top frequency 3%. Across 120 crystals, r²SCAN's static permittivity was typically 4% off below 20, and 21% above. Our DFT code gives the electrons' response and force constants. A repeat uses VASP. Our own scripts take slopes where runs give only forces or Berry phases, impose symmetry and sum rules, find the modes, and apply Gonze and Lee's formulas.", "caveats": ["In our tests r²SCAN's ε∞ was 7% above measurement in GaAs, but 29% in Cu₂O, whose band edge has d states."]}, "notes": ["Our DFT code calculated the response to a field and the vibrations at Γ by perturbation theory in revPBE+D3, for the relaxed crystal. The k-mesh may be coarse for the vibrations. It wasn't refined further, since a small error in their forces would change the static permittivity by under 4%."], "caution": "Some of these results are doubtful; see the notes after them.", "values": {"electronic_permittivity": 23.48, "static_permittivity": 89.7, "refractive_index": 4.846, "birefringence": 1.03, "lowest_optical_vibration_at_Γ_in_cm⁻¹": 26, "highest_vibration_at_Γ_without_the_longitudinal_shift_in_cm⁻¹": 215, "highest_vibration_at_Γ_with_the_longitudinal_shift_in_cm⁻¹": 215}, "structure": {"cell": {"a": 11.403, "b": 3.966, "c": 11.247}, "sites": [["Sb", "4c", 0.0123, 0.25, 0.1704], ["Sb", "4c", 0.3447, 0.25, 0.9587], ["Se", "4c", 0.058, 0.25, 0.6326], ["Se", "4c", 0.2182, 0.25, 0.2979], ["Se", "4c", 0.3713, 0.25, 0.5551]], "relaxed_in": "revPBE+D3", "starting_structure": "a measured one from the Crystallography Open Database"}, "notes_on_the_results": {"notes": ["Electronic permittivity ε∞, with the ions held: 17.64 along a, 25.46 along b and 27.35 along c, with a mean of 23.48. Well below the gap and above the vibrations, the mean gives a refractive index of 4.846, and the birefringence is 1.030. Light that passes straight through the layers has indices of 5.046 and 5.230, which differ by 0.184. In revPBE+D3, whose gaps are usually too narrow, the least direct gap is only 0.81 eV, so the index and the figures that follow from it may be too large. In our tests r²SCAN's ε∞ was 7% above measurement in GaAs, but 29% in Cu₂O, whose band edge has d states.", "Born charges in e, as means over directions: Sb1 +5.99 (principal values +3.47, +5.82 and +8.67), Sb2 +5.13 (principal values +2.94, +5.10 and +7.36), Se1 −3.75 (principal values −5.29, −4.26 and −1.69), Se2 −3.35 (principal values −4.05, −4.01 and −1.98), Se3 −4.03 (principal values −5.18, −4.91 and −2.00).", "Static permittivity, with the ions free and the cell held: 24.4 along a, 89.5 along b and 155 along c, with a mean of 89.7. For a field straight across the layers it is 24.4. Of the 66.2 that the ions add to the mean, 24.7 comes from the vibration at 62 cm⁻¹ (kinetic energy 61% Sb and 39% Se), 17.3 from that at 95 cm⁻¹ (57% Se and 43% Sb) and 13.6 from that at 71 cm⁻¹ (60% Se and 40% Sb). The lowest vibration that adds 0.1 or more is at 30 cm⁻¹ (73% Sb and 27% Se), and adds 0.29. The polar vibrations' mean frequency, weighted by what each adds and taken over inverse squares, is 71 cm⁻¹.", "Optical vibrations at Γ, without the longitudinal shift, run from 26 to 215 cm⁻¹, and number 57. The lowest one's kinetic energy is 56% Sb and 44% Se, and the highest one's 60% Se and 40% Sb. With the field that a long polar wave brings, the highest frequency in any direction is 215 cm⁻¹."], "on_the_method": {"caveats": ["In revPBE+D3, whose gaps are usually too narrow, the least direct gap is only 0.81 eV, so the index and the figures that follow from it may be too large."]}}, "run_times": {"this_calculation": ["Our DFT code, revPBE+D3 DFPT Γ-point phonons, permittivity and Born charges with their ground state (20 atoms, 60 k-points, 1,280-point k-mesh for the field's response in a reduced basis): 6.3 min on 32 vCPUs (AMD EPYC)."]}}